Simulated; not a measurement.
{"formula": "YMnRuSi2", "space_group": "I-4m2", "property": "band gap", "method": {"name": "HSE06, without phonons or spin–orbit coupling", "program": "dft", "known_error": "In our tests HSE06 closed several narrow gaps, of up to 0.3 eV, and an optical one of 0.75 eV. A zero can also be false where the real crystal has a lower symmetry."}, "notes": ["The remaining notes are on the crystal's structure and ground state.", "r²SCAN can give a metal moments that are too large, or that the real one lacks, and can choose the wrong order."], "values": {"band_gap_eV": 0.0}, "structure": {"cell": {"a": 3.979, "c": 10.292}, "sites": [["Y", "2a", 0, 0, 0], ["Mn", "2c", 0, 0.5, 0.25], ["Ru", "2d", 0, 0.5, 0.75], ["Si", "4e", 0, 0, 0.3806]], "relaxed_in": "r²SCAN", "starting_structure": "a calculated one from the Open Quantum Materials Database"}, "ground_state": {"method": "r²SCAN", "program": "dft", "energy_above_hull_meV_per_atom": 0, "band_gap_eV": 0.0, "magnetic_order": "ferromagnetic"}, "notes_on_the_results": {"notes": ["Neither spin has a gap at the Fermi level in HSE06."]}, "run_times": {"this_property": ["HSE06 single point with band energies (5 atoms, 243 k-points, bands at 11 k-points, spin-polarised): 4.1 min on 16 vCPUs (AMD EPYC).", "HSE06 single point (5 atoms, 243 k-points, spin-polarised): 61 s on 16 vCPUs (AMD EPYC).", "Together these used 82 vCPU-minutes."]}}